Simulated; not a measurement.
{"formula": "ScCoZn11", "space_group": "C2/m", "property": "orbital make-up of the electronic states", "method": {"name": "r²SCAN, with Löwdin's projections of the states", "program": "our DFT code", "known_error": "In our tests on 61 crystals, our DFT code and VASP agreed within 0.05 eV on a centre and 1 point on a share nine times in ten, but another choice of orbitals often changes a share by 10 to 60% of itself, and typically moves a centre by 0.1 eV, or by 0.3 for an early metal's d and 0.7 for a metal's p."}, "notes": ["Our DFT code projects the states on free atoms' orbitals, made orthogonal by Löwdin's method, and our own script averages over energy, so counts and shares are approximate.", "A shell's centre is the mean energy of the middle 80% of its filled states, over all its element's atoms, and its marks are the means around their 10% and 90% points. Its count includes its share of the bonds, so a formally empty shell has one too.", "In our tests against measurement (in arXiv:1505.05245 and arXiv:2007.11150), r²SCAN put the d states of Zn and Cd 1.6 to 3.2 eV too high.", "Energies are from the Fermi level, and states are counted down to −12 eV, or −17 for Sc 3d and Zn 3d. A shell may have gaps between its marks, so its centre is a mean and needn't be a level. Weight in a distant band can pull a mark far out, and the centre too.", "Densities of states are of both spins, and are converged to about 5%, except beside narrow peaks and in dips. Those at the Fermi level are averaged over about 0.1 eV, so beside a steep edge they take in its tail.", "The d shell of Sc is wide enough to take in part of the neighbours' states, so its weight in the filled states and at the Fermi level can be too high.", "The remaining notes are on the crystal's structure and ground state.", "r²SCAN puts the magnetic metals Cr, Fe and Co too low in energy beside many of their compounds, so one that has been made can seem unstable, most of all where that element is among its competing phases.", "r²SCAN can give a metal moments that are too large, or that the real one lacks, and can choose the wrong order."], "caution": "Some of these results are doubtful; see the notes after them.", "values": {"filled_shells": {"Sc 3d": {"electrons_per_atom": 2.3, "centre_eV": -1.64, "lower_mark_eV": -5.8, "upper_mark_eV": -0.2}, "Co 3d": {"electrons_per_atom": 8.1, "centre_eV": -1.71, "lower_mark_eV": -3.3, "upper_mark_eV": -0.5}, "Zn 3d": {"electrons_per_atom": 10.0, "centre_eV": -7.73, "lower_mark_eV": -8.5, "upper_mark_eV": -7.1}}, "states_at_the_fermi_level_per_eV_per_atom": 0.37, "mean_states_per_eV_per_atom_in_ranges_from_the_fermi_level": {"−1.5 to 0 eV": 0.48, "−0.3 to 0 eV": 0.41, "0 to 0.3 eV": 0.33, "0 to 1.5 eV": 0.31}, "shares_at_the_fermi_level_percent": {"Co 3d": 27, "Sc 3d": 21, "Zn 3d": 2, "the rest": 50}, "states_at_the_fermi_level_per_eV_per_atom_of_its_element": {"Sc 3d": 1.01, "Co 3d": 1.32, "Zn 3d": 0.009}}, "structure": {"cell": {"a": 4.999, "b": 12.323, "c": 6.53, "beta": 111.98}, "sites": [["Sc", "2a", 0, 0, 0], ["Co", "2c", 0, 0, 0.5], ["Zn", "2d", 0, 0.5, 0.5], ["Zn", "4e", 0.25, 0.25, 0], ["Zn", "8j", 0.1157, 0.3945, 0.2163], ["Zn", "8j", 0.1605, 0.1706, 0.3557]], "relaxed_in": "r²SCAN", "starting_structure": "a calculated one from the Alexandria database"}, "ground_state": {"method": "r²SCAN", "program": "our DFT code", "energy_above_hull_meV_per_atom": 20, "magnetic_order": "antiferromagnetic"}, "notes_on_the_results": {"notes": ["Within 1.5 eV of the Fermi level the density of states, per eV and atom and averaged over about 0.1 eV, is highest (0.64) at −0.90 eV. It stays above half of that from −2.98 to +0.18 eV, which reaches beyond those 1.5 eV. Within 1.5 eV of the Fermi level it is lowest (0.21) at the upper end of that range.", "The rest of the states lies in shells that aren't named, such as most elements' outer s, or in no orbital, as between the atoms. At the Fermi level it is so large that the named shells are a poor description. Most metals' empty p shells aren't projected on, so their neighbours' counts and shares take in part of that weight."]}, "run_times": {"this_property": ["Our DFT code, r²SCAN single point with density of states (26 atoms, 192 k-points, 1,176-point k-mesh for the density of states, spin-polarised): 3.4 min on 16 vCPUs (AMD EPYC)."]}}